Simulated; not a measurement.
{"formula": "NaAg2CuCl6", "space_group": "P1", "property": "orbital make-up of the electronic states", "method": {"name": "r²SCAN+U (U = 3 eV on Cu), with Löwdin's projections of the states", "program": "our DFT code", "known_error": "In our tests on eleven compounds of Cr to Ni, VASP's U, which acts on other orbitals than our DFT code's, gave the d states 1 to 9 points more of the valence edge, in one made the lowest empty state another band's, and moved the d states' centre up by up to 0.4 eV and the anion's p down by up to 0.6 in the five where those were compared, while another choice of orbitals often changes a share by 10 to 60% of itself."}, "notes": ["Our DFT code projects the states on free atoms' orbitals, made orthogonal by Löwdin's method, and our own script averages over energy, so counts and shares are approximate.", "A shell's centre is the mean energy of the middle 80% of its filled states, over all its element's atoms, and its marks are the means around their 10% and 90% points. Its count includes its share of the bonds, so a formally empty shell has one too.", "Energies are from the valence-band top, and states are counted down to −12 eV, or −17 for Cl 3p. A shell may have gaps between its marks, so its centre is a mean and needn't be a level. Weight in a distant band can pull a mark far out, and the centre too.", "The U lowers the filled states of the shell that it acts on and raises the empty ones, so these figures depend on its size.", "The shares of the highest filled and the lowest empty state are means over any states that are degenerate with them. Those within 0.3 eV can differ, since a flatter band nearby can outweigh that state.", "The rest of the states lies in shells that aren't named, such as most elements' outer s, or in no orbital, as between the atoms. Most metals' empty p shells aren't projected on, so their neighbours' counts and shares take in part of that weight.", "The remaining notes are on the crystal's structure and ground state.", "In our tests on five chlorides and bromides, the gap in r²SCAN with a U was up to 1.5 eV too narrow.", "r²SCAN+U can choose the wrong magnetic order, or give one to a crystal that really has none.", "Where Cu is beyond divalent, the gap and the moments can be false: r²SCAN with a U gave both to LaCuO₃, whose films are paramagnetic metals (Wang et al., arXiv:2504.07369, 2025)."], "caution": "The crystal's structure or ground state is in some doubt; see the notes after the results.", "structure": {"cell": {"a": 6.441, "b": 6.509, "c": 6.941, "alpha": 62.71, "beta": 88.66, "gamma": 65.59}, "sites": [["Na", "1a", 0, 0, 0], ["Ag", "1a", 0.2974, 0.3985, 0.8924], ["Ag", "1a", 0.8035, 0.3859, 0.4249], ["Cu", "1a", 0.4789, 0.0228, 0.4634], ["Cl", "1a", 0.0681, 0.5051, 0.1848], ["Cl", "1a", 0.2653, 0.8681, 0.7014], ["Cl", "1a", 0.4075, 0.8907, 0.229], ["Cl", "1a", 0.578, 0.1722, 0.6799], ["Cl", "1a", 0.6817, 0.2127, 0.2141], ["Cl", "1a", 0.9019, 0.5102, 0.6828]], "relaxed_in": "r²SCAN+U (U = 3 eV on Cu)", "starting_structure": "a calculated one from the Alexandria database"}, "values": {"filled_shells": {"Ag 4d": {"electrons_per_atom": 9.7, "centre_eV": -2.71, "lower_mark_eV": -4.4, "upper_mark_eV": -0.9}, "Cu 3d": {"electrons_per_atom": 9.4, "centre_eV": -3.97, "lower_mark_eV": -5.5, "upper_mark_eV": -2.3}, "Cl 3p": {"electrons_per_atom": 5.6, "centre_eV": -2.66, "lower_mark_eV": -4.7, "upper_mark_eV": -0.9}}, "shares_within_0.3_eV_of_the_valence_band_top_percent": {"Cl 3p": 59, "Ag 4d": 37, "Cu 3d": 2, "the rest": 2}, "shares_within_0.3_eV_of_the_conduction_band_bottom_percent": {"Cl 3p": 58, "Ag 4d": 38, "Cu 3d": 2, "the rest": 2}, "shares_of_the_highest_filled_state_percent": {"Cl 3p": 60, "Ag 4d": 38, "Cu 3d": 1, "the rest": 2}, "shares_of_the_lowest_empty_state_percent": {"Cl 3p": 56, "Ag 4d": 38, "Cu 3d": 2, "the rest": 3}}, "ground_state": {"method": "r²SCAN+U", "program": "our DFT code", "energy_above_hull_meV_per_atom": 36, "magnetic_order": "antiferromagnetic"}, "notes_on_the_results": {"notes": ["The remaining notes are on the crystal's structure and ground state.", "The electrons with a U may settle in several states, and this is the lowest that a search found in this cell."]}, "run_times": {"this_property": ["Our DFT code, r²SCAN+U single point with density of states (20 atoms, 75 k-points, 450-point k-mesh for the density of states, spin-polarised): 7.7 min on 16 vCPUs (Intel Xeon)."]}}